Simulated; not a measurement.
{"formula": "Pb2HgO2Cl2", "space_group": "C2/m", "property": "Seebeck coefficient against doping and temperature", "of": {"carriers": "electrons"}, "method": {"name": "Boltzmann equation at a constant relaxation time, on HSE06's bands with spin–orbit coupling, as our own script fitted them to its levels and r²SCAN's", "program": "The DFT code and BoltzTraP2 26.3.1", "known_error": "In our only tests with gaps over 1 eV in r²SCAN, on three oxides and TiCoSb, whose gaps reach 2.2 eV, it fell short of all 14 measured coefficients, typically by a third."}, "notes": ["BoltzTraP2 interpolated the bands from 274 k-points that symmetry leaves distinct, and misses further points near the edges by about 1 meV.", "Each mass is that of one parabolic band with as many electrons and the same conductivity or Seebeck coefficient.", "The values without an axis are for grains of all orientations side by side. In so low a symmetry the axes are the conductivity's principal ones, which are found anew at each doping and temperature.", "While one sign of carrier conducts, the coefficient depends on how the relaxation time changes with energy, and not on its length. The second set of values has scattering in proportion to the density of states, which in doped crystals missed measurements by more, nearly always falling short, and sometimes had the wrong sign.", "Doping only moves the Fermi level in the static crystal's bands, which is crude at 10²¹ per cm³. Phonon drag and polarons are left out, and whether the crystal can be so doped or so heated isn't calculated.", "The remaining notes are on the crystal's structure and ground state.", "The gap in r²SCAN+rVV10 is typically 20 to 30% too narrow, by our tests.", "With spin–orbit coupling a gap in r²SCAN+rVV10 is usually too narrow, so it needn't be nearer the real one than the gap without."], "structure": {"cell": {"a": 11.723, "b": 3.907, "c": 7.841, "beta": 123.06}, "sites": [["Pb", "4i", 0.18, 0, 0.753], ["Hg", "2a", 0, 0, 0], ["O", "4i", 0.1933, 0, 0.0653], ["Cl", "4i", 0.4314, 0, 0.662]], "relaxed_in": "r²SCAN+rVV10", "starting_structure": "a calculated one from the Materials Project"}, "values": {"net_doping_per_cm3": [1e+18, 1e+19, 1e+20, 1e+21], "seebeck_coefficient_microvolt_per_K": {"300 K": [-419, -228, -91, -41], "600 K": [-539, -345, -181, -79], "900 K": [-625, -428, -247, -109]}, "seebeck_coefficient_with_scattering_by_density_of_states_microvolt_per_K": {"300 K": [-362, -175, -31, -8], "600 K": [-452, -257, -83, -13], "900 K": [-516, -319, -136, -23]}, "seebeck_coefficient_by_axis_microvolt_per_K": {"best conducting": {"300 K": [-420, -229, -91, -41], "600 K": [-539, -345, -180, -77], "900 K": [-624, -427, -245, -106]}, "second": {"300 K": [-417, -226, -85, -41], "600 K": [-528, -334, -168, -78], "900 K": [-612, -415, -235, -108]}, "third": {"300 K": [-421, -231, -105, -43], "600 K": [-562, -368, -207, -84], "900 K": [-652, -456, -272, -118]}}, "conductivity_over_relaxation_time_1e18_per_ohm_m_s": {"300 K": [0.053, 0.52, 4.7, 35], "600 K": [0.047, 0.47, 4.4, 33], "900 K": [0.041, 0.41, 3.9, 30]}, "conductivity_over_relaxation_time_by_axis_1e18_per_ohm_m_s": {"best conducting": {"300 K": [0.068, 0.67, 6.1, 45], "600 K": [0.061, 0.61, 5.7, 42], "900 K": [0.053, 0.53, 5.0, 38]}, "second": {"300 K": [0.066, 0.65, 5.6, 36], "600 K": [0.056, 0.55, 5.0, 34], "900 K": [0.046, 0.46, 4.2, 30]}, "third": {"300 K": [0.025, 0.25, 2.3, 24], "600 K": [0.025, 0.25, 2.5, 23], "900 K": [0.024, 0.24, 2.4, 21]}}, "fermi_level_above_the_conduction_band_bottom_eV": {"300 K": [-0.06, 0.01, 0.12, 0.35], "600 K": [-0.18, -0.06, 0.09, 0.33], "900 K": [-0.34, -0.16, 0.04, 0.3]}, "conductivity_mass_in_electron_masses": {"300 K": [0.53, 0.54, 0.6, 0.8], "600 K": [0.59, 0.6, 0.65, 0.85], "900 K": [0.68, 0.69, 0.73, 0.95]}, "seebeck_mass_in_electron_masses": {"300 K": [0.56, 0.56, 0.69, 1.4], "600 K": [0.71, 0.73, 0.87, 1.4], "900 K": [0.92, 0.93, 1.0, 1.3]}, "highest_power_factor_over_relaxation_time_1e10_W_per_m_K2_s": {"300 K": 6.9, "600 K": 22, "900 K": 37}, "doping_at_that_power_factor_per_cm3": {"300 K": 5e+20, "600 K": 6e+20, "900 K": 7e+20}, "seebeck_coefficient_at_that_power_factor_microvolt_per_K": {"300 K": -61, "600 K": -100, "900 K": -132}, "with_a_coefficient_of_at_least_100_microvolt_per_K": {"highest_power_factor_over_relaxation_time_1e10_W_per_m_K2_s": {"300 K": 3.6}, "doping_at_that_power_factor_per_cm3": {"300 K": 7e+19}, "seebeck_coefficient_at_that_power_factor_microvolt_per_K": {"300 K": -101}}, "gap_of_these_bands_eV": 2.98}, "ground_state": {"method": "r²SCAN+rVV10", "program": "dft", "energy_above_hull_meV_per_atom": 0, "magnetic_order": "none"}, "notes_on_the_results": {"notes": ["The bands are r²SCAN's, corrected by a fit to HSE06's own levels at 56 k-points. Near the edges the fit misses a point that is left out of it by about 1 meV, on average.", "The bands have a gap of 2.98 eV, against a gap of 2.43 eV in r²SCAN with spin–orbit coupling.", "Within 0.3 eV of their bottom, the conduction bands have minima at the zone-boundary point k = (1, 0, −0.5) (one valley) and at a point near k = (0.01, 0.32, −0.01) (2 valleys, 0.17 eV higher). Here k is in the reciprocal axes of the conventional cell. Valleys with a barrier of under 15 meV between them count as one.", "The highest power factor is sought among the dopings of 10¹⁷ to 10²¹ per cm³ that give the coefficient the carriers' own sign, and leave the Fermi level within 0.5 eV of the gap. At 300 K its coefficient is under 100 μV/K in size, so the carriers' own conduction of heat would leave a poor thermoelectric."]}, "run_times": {"this_property": ["r²SCAN single point, 2 runs (7 atoms): 6 s (60 k-points) and 9 s (288 k-points) on 4 vCPUs (AMD EPYC).", "r²SCAN single point with band energies, 2 runs (7 atoms, 60 k-points): 8 s (bands at 29 k-points) and 15 s (bands at 150 k-points) on 4 vCPUs (AMD EPYC).", "r²SCAN+SOC single point with band energies, 4 runs (7 atoms, 60 k-points): from 7 s (bands at 13 k-points) to 34 s (bands at 85 k-points) on 16 vCPUs, summing to 75 s.", "r²SCAN+SOC single point with band energies (7 atoms, 60 k-points, bands at 8 k-points): 15 s on 4 vCPUs (AMD EPYC).", "Gaussian-process model of a hybrid's correction to the bands, 3 runs: 2 s each on 4 vCPUs (AMD EPYC), summing to 6 s.", "HSE06+SOC single point with band energies, 2 runs (7 atoms, 36 k-points, light settings): 61 s (bands at 19 k-points) and 69 s (bands at 24 k-points) on 16 vCPUs (AMD EPYC).", "BoltzTraP2, band interpolation and Boltzmann transport (7 atoms, 5 bands, 274 irreducible k-points): 7 s on 4 vCPUs (AMD EPYC).", "BoltzTraP2, band interpolation and search for valleys (7 atoms, 5 bands, 274 irreducible k-points): 4 s on 4 vCPUs (AMD EPYC).", "Together these used 59 vCPU-minutes."]}}